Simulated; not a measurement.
{"material": "P4₂/mnm RuO₂(110) on Pm-3m NiAl(110)", "family": "joints between two conductors", "design": {"substrate": "NiAl", "film": "RuO2", "fit": 1}, "method": "One abrupt interface between two stoichiometric slabs in vacuum, at 0 K, with the film strained to the substrate. Indices are on the axes of each space group's standard setting. Each crystal was relaxed beforehand in r²SCAN+rVV10 in VASP. The learned potential PET-MAD ranked its faces and endings, and with D3 chose the arrangement, and but for magnetic metals and some other magnets set the film's thinning and inner displacements and each slab's far face, which DFT holds as they are. r²SCAN+rVV10 in our DFT code (PAW, 480 eV, dipole correction) relaxed up to 6 Å on each side of the interface, and the same atoms of each slab alone, for up to three pairs of endings. The values are those of the pair with the highest work of separation less the cost of its two cuts, which is the potential's less what the bare slabs gain in DFT.", "check_against_measurements": {"summary": "The works were compared with published values for 30 pairs. The 6 pairs of solid elements, whose values rest on estimated surface energies, were 0.27 J/m² off (root mean square), but the 24 of a metal on a carbide, nitride or boride, mostly measured as liquid drops and then raised by 28% (the median by which the solid metals' calculated surface energies exceed their liquids' measured surface tensions), were 1.3 J/m² too high on average, and their differences hardly beat predicting none (1.15 against 1.26 J/m²). The work functions of 41 faces, nearly all of elements, were 0.31 eV off, and 0.11 eV too low on average. Works between other compounds, and the distance, are unchecked. About a fifth of the library was added after this comparison: most of its magnets, ordered alloys and semimetals, every crystal of over 24 atoms, and those with Pr, Nd or a noble gas.", "properties": {"work of separation": {"bar": "missed, with an error in a change of 1.18 J/m², against a bar of 0.45 and 1.44 for predicting no change", "least_change_taken_as_resolved": "1.45 J/m²"}, "contact potential": {"bar": "missed, with an error in a change of 0.41 eV, against a bar of 0.30 and 0.82 for predicting no change", "least_change_taken_as_resolved": "0.45 eV"}}}, "warnings": ["Nothing tests how far the two crystals would react in time, or whether this interface could be grown. Other faces, endings or oxygen contents can give very different values."], "substrate": {"formula": "NiAl", "space_group": "Pm-3m", "lattice_lengths_A": [2.857, 2.857, 2.857], "face": "(110)", "cells_in_the_ending": 1, "outer_planes_before_relaxing": "NiAl, NiAl at 2.0 Å", "on_the_relaxed_bare_face": "each element's outermost atom lies at a depth of 0.0 Å for Al and 0.2 Å for Ni", "bare_work_function_eV": 4.89}, "film": {"formula": "RuO2", "space_group": "P4_2/mnm", "lattice_lengths_A": [4.469, 4.469, 3.11], "face": "(110)", "cells_in_the_ending": 1, "outer_planes_before_relaxing": "O, Ru₂O₂ at 1.2 Å, O at 2.5 Å", "on_the_relaxed_bare_face": "each element's outermost atom lies at a depth of 0.0 Å for O and 1.1 Å for Ru", "note": "The lattice lengths are the unstrained crystal's, and the bare levels the strained film's.", "bare_work_function_eV": 5.49}, "fit": "3 cells of RuO₂(110) on 5 of NiAl(110), with [1-11] along [1-1-2], in 57.7 Å² and 132 atoms; the film is strained by +2.4% and −4.4% in the plane and −0.1% along its normal", "values": {"work_of_separation_J_per_m2": 2.62, "shortest_distance_across_A": 1.72, "contact_potential_eV": 0.6}, "standard_errors": {}, "definitions": {"work_of_separation_J_per_m2": "The energy to part the interface into two relaxed slabs, with the film still strained.", "shortest_distance_across_A": "The shortest distance between an atom of the substrate and one of the film.", "contact_potential_eV": "The film's work function less the substrate's, on the bare faces that join."}, "search": ["the learned potential PET-MAD, with D3's dispersion, relaxed 32 placings, and has a work of separation of 2.60 J/m² for this one", "NiAl ends, before relaxing and in one cell of its face, in NiAl, NiAl at 2.0 Å", "RuO₂ ends, before relaxing and in one cell of its face, in O, Ru₂O₂ at 1.2 Å, O at 2.5 Å"], "other_endings": [], "bonding": "shortest distance across 1.72 Å (O–Al, the film's atom first); contacts within 1.17 times their covalent radii and 0.7 Å of both atoms' shortest: O–Al 6.9 per nm² at 1.72–1.87 Å, O–Ni 5.2 per nm² at 1.95–2.19 Å, Ru–Al 3.5 per nm² at 2.69–3.02 Å, Ru–Ni 3.5 per nm² at 2.70–2.76 Å", "structure": {"cell_A": [[-5.714, 4.041, 0.0], [-2.857, -8.082, 0.0], [0.0, 0.0, 38.4]], "symbols": "Ni Al Ni Al Ni Al Ni Al Ni Al Ni Al Ni Al Ni Al Ni Al Ni Al Ni Al Ni Al Ni Al Ni Al Ni Al Ni Al Ni Al Ni Al Ni Al Ni Al Ni Al Ni Al Ni Al Ni Al Ni Al Ni Al Ni Al Ni Al Ni Al Ni Al O Ru Ru O O O O Ru Ru O O O O Ru Ru O O O O Ru Ru O O O O Ru Ru O O O O Ru Ru O O O O Ru Ru O O O O Ru Ru O O O O Ru Ru O O O O Ru Ru O O O O Ru Ru O O O O Ru Ru O O O", "substrate_atoms": 60, "positions_from_the_learned_potential_A": [[-5.71, -2.02, 7.64], [-4.29, -4.04, 7.5], [-5.72, -4.04, 9.62], [-4.29, -2.02, 9.56], [-5.71, -2.02, 11.58], [-4.29, -4.04, 11.59], [-5.71, -4.04, 13.62], [-4.27, -2.03, 13.59], [-5.66, -2.04, 15.64], [-4.24, -4.03, 15.62], [-5.75, -4.08, 17.44], [-4.29, -2.2, 17.89], [-5.71, 2.02, 7.64], [-4.29, 0.0, 7.5], [-5.72, -0.0, 9.62], [-4.29, 2.02, 9.56], [-5.71, 2.02, 11.58], [-4.29, -0.0, 11.59], [-5.72, -0.01, 13.57], [-4.3, 2.03, 13.59], [-5.71, 2.01, 15.67], [-4.3, -0.0, 15.51], [-5.66, -0.03, 17.4], [-4.34, 2.09, 17.83], [-2.86, -2.02, 7.64], [-1.43, -4.04, 7.5], [-2.86, -4.04, 9.62], [-1.43, -2.02, 9.56], [-2.86, -2.02, 11.58], [-1.43, -4.04, 11.59], [-2.85, -4.04, 13.61], [-1.43, -2.02, 13.61], [-2.85, -2.02, 15.64], [-7.13, -0.01, 15.58], [-2.7, -3.96, 17.59], [-1.43, -1.95, 17.72], [-5.71, -6.06, 7.64], [-1.43, 0.0, 7.5], [-2.86, -0.0, 9.62], [-4.29, -6.06, 9.56], [-2.86, 2.02, 11.58], [-1.43, -0.0, 11.59], [-2.84, 0.02, 13.59], [-4.29, -6.05, 13.62], [-2.93, 2.03, 15.64], [-1.44, 0.0, 15.63], [-3.02, -0.15, 17.41], [-4.33, -5.96, 17.52], [-2.86, -6.06, 7.64], [-7.14, -4.04, 7.5], [-0.0, -0.0, 9.62], [-7.14, -2.02, 9.56], [-2.86, -6.06, 11.58], [-7.14, -4.04, 11.59], [-0.02, 0.0, 13.61], [-7.14, -2.03, 13.61], [-2.83, -6.07, 15.68], [-7.19, -4.05, 15.58], [-0.01, -0.0, 17.6], [-7.06, -2.14, 17.59], [-5.56, 3.05, 30.9], [-4.13, -6.39, 29.64], [-1.27, -1.67, 29.81], [-2.2, -0.01, 29.77], [-3.21, 2.05, 29.78], [-5.56, 3.04, 28.53], [-4.13, -6.38, 27.76], [-5.56, 3.05, 26.59], [-2.7, 1.03, 26.55], [-6.48, -5.4, 26.57], [-1.78, -0.62, 26.57], [-4.13, -6.38, 25.34], [-5.56, 3.05, 24.64], [-4.13, -6.39, 23.44], [-1.28, -1.67, 23.39], [-2.2, -0.02, 23.43], [-3.22, 2.07, 23.4], [-5.56, 3.05, 22.2], [-4.12, -6.46, 21.54], [-5.55, 3.03, 20.22], [-2.67, 0.96, 20.35], [-6.45, -5.46, 20.31], [-1.78, -0.68, 20.22], [-3.99, -6.58, 19.09], [-2.71, -2.34, 30.9], [-4.13, 0.35, 29.64], [-4.13, -3.02, 29.81], [-5.06, -1.35, 29.77], [-6.06, 0.7, 29.78], [-2.7, -2.35, 28.53], [-4.13, 0.36, 27.76], [-2.7, -2.34, 26.59], [-5.56, -0.32, 26.55], [-6.48, 1.33, 26.57], [-4.64, -1.97, 26.57], [-4.13, 0.36, 25.34], [-2.7, -2.34, 24.64], [-4.14, 0.35, 23.41], [-4.12, -3.01, 23.39], [-5.05, -1.37, 23.43], [-6.07, 0.73, 23.4], [-2.73, -2.33, 22.15], [-4.14, 0.27, 21.46], [-2.65, -2.43, 20.11], [-5.56, -0.32, 20.25], [-6.45, 1.3, 20.3], [-4.62, -1.97, 19.72], [-4.12, 0.58, 18.86], [-5.56, -3.69, 30.9], [-6.99, -1.0, 29.64], [-6.99, -4.37, 29.81], [-7.92, -2.7, 29.77], [-3.21, -4.68, 29.78], [-5.56, -3.7, 28.53], [-6.99, -0.99, 27.76], [-5.56, -3.68, 26.59], [-2.7, -5.7, 26.55], [-3.62, -4.05, 26.57], [-7.5, -3.32, 26.57], [-6.99, -0.99, 25.34], [-5.56, -3.69, 24.64], [-6.98, -0.99, 23.42], [-6.98, -4.35, 23.4], [-7.9, -2.71, 23.43], [-3.21, -4.67, 23.4], [-5.55, -3.65, 22.17], [-6.93, -1.02, 21.49], [-5.57, -3.75, 20.2], [-2.69, -5.75, 20.4], [-3.64, -4.13, 20.26], [-7.48, -3.34, 20.26], [-7.13, -0.98, 18.93]], "relaxed_positions_A": [[-5.71, -2.02, 7.64], [-4.29, -4.04, 7.5], [-5.72, -4.04, 9.62], [-4.29, -2.02, 9.56], [-5.71, -2.02, 11.58], [-4.29, -4.04, 11.59], [-5.71, -4.04, 13.63], [-4.27, -2.02, 13.61], [-5.66, -2.05, 15.67], [-4.22, -4.04, 15.64], [-5.74, -4.07, 17.47], [-4.29, -2.21, 17.9], [-5.71, 2.02, 7.64], [-4.29, 0.0, 7.5], [-5.72, -0.0, 9.62], [-4.29, 2.02, 9.56], [-5.71, 2.02, 11.58], [-4.29, 0.0, 11.59], [-5.73, -0.03, 13.55], [-4.3, 2.02, 13.61], [-5.71, 2.01, 15.71], [-4.3, -0.0, 15.5], [-5.65, -0.01, 17.41], [-4.32, 2.13, 17.93], [-2.86, -2.02, 7.64], [-1.43, -4.04, 7.5], [-2.86, -4.04, 9.62], [-1.43, -2.02, 9.56], [-2.86, -2.02, 11.58], [-1.43, -4.04, 11.59], [-2.85, -4.04, 13.61], [-1.42, -2.02, 13.64], [-2.84, -2.04, 15.69], [-7.12, -0.02, 15.58], [-2.64, -3.97, 17.63], [-1.41, -1.94, 17.78], [-5.71, -6.06, 7.64], [-1.43, 0.0, 7.5], [-2.86, -0.0, 9.62], [-4.29, -6.06, 9.56], [-2.86, 2.02, 11.58], [-1.43, 0.0, 11.59], [-2.83, 0.03, 13.58], [-4.28, -6.05, 13.64], [-2.94, 2.04, 15.68], [-1.45, 0.01, 15.65], [-3.04, -0.17, 17.44], [-4.34, -5.94, 17.55], [-2.86, -6.06, 7.64], [-7.14, -4.04, 7.5], [-0.0, -0.0, 9.62], [-7.14, -2.02, 9.56], [-2.86, -6.06, 11.58], [-7.14, -4.04, 11.59], [-0.02, -0.01, 13.61], [-7.15, -2.03, 13.63], [-2.82, -6.08, 15.73], [-7.19, -4.05, 15.6], [-0.03, 0.01, 17.64], [-7.05, -2.16, 17.65], [-5.57, 3.04, 30.9], [-4.14, -6.39, 29.63], [-1.28, -1.68, 29.81], [-2.21, -0.01, 29.77], [-3.21, 2.04, 29.78], [-5.56, 3.03, 28.52], [-4.14, -6.38, 27.76], [-5.56, 3.04, 26.59], [-2.71, 1.02, 26.55], [-6.48, -5.41, 26.57], [-1.79, -0.63, 26.57], [-4.14, -6.39, 25.34], [-5.56, 3.04, 24.64], [-4.14, -6.39, 23.45], [-1.28, -1.67, 23.38], [-2.2, -0.03, 23.43], [-3.22, 2.07, 23.41], [-5.56, 3.04, 22.19], [-4.13, -6.46, 21.56], [-5.56, 3.02, 20.19], [-2.68, 0.96, 20.37], [-6.45, -5.46, 20.29], [-1.79, -0.68, 20.21], [-4.03, -6.55, 19.13], [-2.71, -2.35, 30.9], [-4.14, 0.34, 29.63], [-4.14, -3.03, 29.81], [-5.07, -1.36, 29.77], [-6.07, 0.7, 29.78], [-2.7, -2.36, 28.52], [-4.14, 0.35, 27.76], [-2.71, -2.34, 26.59], [-5.56, -0.32, 26.55], [-6.48, 1.33, 26.57], [-4.64, -1.98, 26.57], [-4.14, 0.35, 25.34], [-2.71, -2.35, 24.64], [-4.14, 0.34, 23.43], [-4.13, -3.02, 23.36], [-5.05, -1.38, 23.43], [-6.07, 0.72, 23.41], [-2.72, -2.33, 22.14], [-4.14, 0.27, 21.49], [-2.67, -2.43, 20.11], [-5.58, -0.33, 20.3], [-6.44, 1.29, 20.28], [-4.63, -1.96, 19.72], [-4.14, 0.57, 18.88], [-5.57, -3.69, 30.9], [-6.99, -1.0, 29.63], [-6.99, -4.37, 29.81], [-7.92, -2.71, 29.77], [-3.21, -4.69, 29.78], [-5.56, -3.7, 28.52], [-6.99, -1.0, 27.76], [-5.56, -3.69, 26.59], [-2.71, -5.71, 26.55], [-3.63, -4.06, 26.57], [-7.5, -3.32, 26.57], [-6.99, -1.0, 25.34], [-5.56, -3.69, 24.64], [-6.98, -1.0, 23.44], [-6.99, -4.36, 23.39], [-7.91, -2.72, 23.44], [-3.22, -4.67, 23.41], [-5.56, -3.66, 22.15], [-6.95, -1.01, 21.51], [-5.58, -3.74, 20.14], [-2.71, -5.74, 20.41], [-3.66, -4.12, 20.23], [-7.51, -3.33, 20.24], [-7.14, -0.97, 18.96]], "largest_force_eV_per_A": 0.029}, "run_times": ["structure search with the learned potential PET-MAD and D3 (132 atoms): 219 s on 16 vCPUs (AMD EPYC).", "r²SCAN+rVV10 relaxation of a slab in our DFT code, 3 runs (60 to 132 atoms): 61 to 683 s each on 16 vCPUs (Intel Xeon).", "r²SCAN+rVV10 single point of a slab in our DFT code, 3 runs (60 to 132 atoms): 45 to 303 s each on 16 vCPUs (AMD EPYC, Intel Xeon)."]}